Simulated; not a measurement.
{"series": "Ions by the loss of X from SiClX2, in the gas", "what_changes": "the ligand X", "about": "These values are gathered from the members' own records, and the series may have further members that aren't given here. A pair of members is compared in the methods that have both. The methods disagree on it if two put it in opposite orders, each by more than any stated margin, and it's otherwise too close to tell if one is within that margin. Signs are counted likewise. A percentage is null where the mean size is within the margin. Agreement between methods doesn't show that they're right.", "quantities": [{"quantity": "the threshold at 0 K of dissociative attachment, with the electron on what is lost, in eV", "methods_and_checks": ["A threshold is the least energy that an electron has to bring for the parts at rest, with no barrier or resonance calculated, and a negative one means that the step gives out energy. Single points in PySCF, in a triple-zeta basis with diffuse functions (quadruple zeta for CCSD(T)), on ωB97X-D3(BJ) structures, with a shared spin–orbit shift and, unless the value is vertical, zero-point energy. A member may never have been made. Each ion has the lowest form that any start reached. Other isomers weren't searched for, and may lie lower. Thresholds of attachment aren't checked against measurements."], "members": [{"member": "e⁻ + SiH2Cl → SiHCl + H⁻ (X = H)", "ωB97M-V": 1.61, "PBE0-D3(BJ)": 2.0, "r²SCAN-D4": 2.07, "B2GP-PLYP-D3(BJ)": 2.0, "CCSD(T)": 1.77}, {"member": "e⁻ + SiMe2Cl → SiMeCl + CH3⁻ (X = Me)", "ωB97M-V": 2.23, "PBE0-D3(BJ)": 2.61, "r²SCAN-D4": 2.64, "B2GP-PLYP-D3(BJ)": 2.45, "CCSD(T)": 2.3}, {"member": "e⁻ + SiEt2Cl → SiEtCl + C2H5⁻ (X = Et)", "ωB97M-V": 2.35, "PBE0-D3(BJ)": 2.73, "r²SCAN-D4": 2.75, "B2GP-PLYP-D3(BJ)": 2.58, "CCSD(T)": 2.44}, {"member": "e⁻ + SiF2Cl → SiFCl + F⁻ (X = F)", "ωB97M-V": 1.06, "PBE0-D3(BJ)": 1.37, "r²SCAN-D4": 1.57, "B2GP-PLYP-D3(BJ)": 1.25, "CCSD(T)": 1.24}, {"member": "e⁻ + SiClBr2 → SiClBr + Br⁻ (X = Br)", "ωB97M-V": -1.26, "PBE0-D3(BJ)": -0.92, "r²SCAN-D4": -0.85, "B2GP-PLYP-D3(BJ)": -1.05, "CCSD(T)": -1.17}, {"member": "e⁻ + SiClI2 → SiClI + I⁻ (X = I)", "ωB97M-V": -1.63, "PBE0-D3(BJ)": -1.26, "r²SCAN-D4": -1.24, "B2GP-PLYP-D3(BJ)": -1.36, "CCSD(T)": -1.55}, {"member": "e⁻ + SiCl(NH2)2 → SiCl(NH2) + NH2⁻ (X = NH2, amido)", "ωB97M-V": 1.69, "PBE0-D3(BJ)": 2.05, "r²SCAN-D4": 2.09, "B2GP-PLYP-D3(BJ)": 1.87, "CCSD(T)": 1.75}, {"member": "e⁻ + SiCl(NMe2)2 → SiCl(NMe2) + NMe2⁻ (X = NMe2, dimethylamido)", "ωB97M-V": 1.32, "PBE0-D3(BJ)": 1.58, "r²SCAN-D4": 1.57, "B2GP-PLYP-D3(BJ)": 1.5, "CCSD(T)": 1.43}, {"member": "e⁻ + SiCl(OH)2 → SiCl(OH) + OH⁻ (X = OH, hydroxo)", "ωB97M-V": 1.55, "PBE0-D3(BJ)": 1.89, "r²SCAN-D4": 2.03, "B2GP-PLYP-D3(BJ)": 1.71, "CCSD(T)": 1.65}, {"member": "e⁻ + SiCl(OMe)2 → SiCl(OMe) + OCH3⁻ (X = OMe, methoxo)", "ωB97M-V": 1.19, "PBE0-D3(BJ)": 1.44, "r²SCAN-D4": 1.55, "B2GP-PLYP-D3(BJ)": 1.41, "CCSD(T)": 1.34}], "agreement": {"margin": 0.05, "all methods": {"on_each_member's_sign": {"agree": 10, "disagree": 0}, "on_each_pair's_order": {"agree": 40, "disagree": 1, "too_close_to_tell": 4}}, "PBE0-D3(BJ) against ωB97M-V": {"on_each_member's_sign": {"agree": 10, "disagree": 0}, "on_each_pair's_order": {"agree": 44, "disagree": 0, "too_close_to_tell": 1}, "mean_difference": 0.338, "mean_absolute_difference_as_percent_of_the_mean_size": 21.3, "mean_absolute_difference_in_changes_between_members_as_percent_of_their_mean_size": 3.9}, "r²SCAN-D4 against ωB97M-V": {"on_each_member's_sign": {"agree": 10, "disagree": 0}, "on_each_pair's_order": {"agree": 40, "disagree": 0, "too_close_to_tell": 5}, "mean_difference": 0.407, "mean_absolute_difference_as_percent_of_the_mean_size": 25.6, "mean_absolute_difference_in_changes_between_members_as_percent_of_their_mean_size": 5.5}, "B2GP-PLYP-D3(BJ) against ωB97M-V": {"on_each_member's_sign": {"agree": 10, "disagree": 0}, "on_each_pair's_order": {"agree": 44, "disagree": 1}, "mean_difference": 0.225, "mean_absolute_difference_as_percent_of_the_mean_size": 14.2, "mean_absolute_difference_in_changes_between_members_as_percent_of_their_mean_size": 4.7}, "CCSD(T) against ωB97M-V": {"on_each_member's_sign": {"agree": 10, "disagree": 0}, "on_each_pair's_order": {"agree": 44, "disagree": 0, "too_close_to_tell": 1}, "mean_difference": 0.109, "mean_absolute_difference_as_percent_of_the_mean_size": 6.9, "mean_absolute_difference_in_changes_between_members_as_percent_of_their_mean_size": 3.3}}}, {"quantity": "the threshold at 0 K of dissociative ionisation, in eV", "methods_and_checks": ["A threshold is the least energy that an electron has to bring for the parts at rest, with no barrier or resonance calculated, and a negative one means that the step gives out energy. Single points in PySCF, in a triple-zeta basis with diffuse functions (quadruple zeta for CCSD(T)), on ωB97X-D3(BJ) structures, with a shared spin–orbit shift and, unless the value is vertical, zero-point energy. A member may never have been made. Each ion has the lowest form that any start reached. Other isomers weren't searched for, and may lie lower. The check that follows covers only the members that are marked as within it. On 16 measured thresholds of dissociative ionisation (of halomethanes, three hydrides and three carbonyls), ωB97M-V is off by a mean of 0.25 eV (2.1%), which passes the limit of 3% that was set beforehand, as do its trends."], "members": [{"member": "e⁻ + SiH2Cl → SiHCl⁺ + H + 2 e⁻ (X = H)", "ωB97M-V": 11.5, "PBE0-D3(BJ)": 11.58, "r²SCAN-D4": 11.64, "B2GP-PLYP-D3(BJ)": 11.52, "CCSD(T)": 11.66}, {"member": "e⁻ + SiMe2Cl → SiMeCl⁺ + CH3 + 2 e⁻ (X = Me)", "ωB97M-V": 10.85, "PBE0-D3(BJ)": 10.94, "r²SCAN-D4": 10.8, "B2GP-PLYP-D3(BJ)": 10.86, "CCSD(T)": 10.98}, {"member": "e⁻ + SiEt2Cl → SiEtCl⁺ + C2H5 + 2 e⁻ (X = Et)", "ωB97M-V": 10.48, "PBE0-D3(BJ)": 10.54, "r²SCAN-D4": 10.39, "B2GP-PLYP-D3(BJ)": 10.51, "CCSD(T)": 10.66}, {"member": "e⁻ + SiF2Cl → SiFCl⁺ + F + 2 e⁻ (X = F)", "ωB97M-V": 14.51, "PBE0-D3(BJ)": 14.55, "r²SCAN-D4": 14.67, "B2GP-PLYP-D3(BJ)": 14.59, "CCSD(T)": 14.7}, {"member": "e⁻ + SiClBr2 → SiClBr⁺ + Br + 2 e⁻ (X = Br)", "ωB97M-V": 11.41, "PBE0-D3(BJ)": 11.62, "r²SCAN-D4": 11.64, "B2GP-PLYP-D3(BJ)": 11.5, "CCSD(T)": 11.52}, {"member": "e⁻ + SiClI2 → SiClI⁺ + I + 2 e⁻ (X = I)", "ωB97M-V": 10.42, "PBE0-D3(BJ)": 10.66, "r²SCAN-D4": 10.61, "B2GP-PLYP-D3(BJ)": 10.53, "CCSD(T)": 10.48}, {"member": "e⁻ + SiCl(NH2)2 → SiCl(NH2)⁺ + NH2 + 2 e⁻ (X = NH2, amido)", "ωB97M-V": 11.38, "PBE0-D3(BJ)": 11.42, "r²SCAN-D4": 11.33, "B2GP-PLYP-D3(BJ)": 11.39, "CCSD(T)": 11.48}, {"member": "e⁻ + SiCl(NMe2)2 → SiCl(NMe2)⁺ + NMe2 + 2 e⁻ (X = NMe2, dimethylamido)", "ωB97M-V": 10.43, "PBE0-D3(BJ)": 10.42, "r²SCAN-D4": 10.28, "B2GP-PLYP-D3(BJ)": 10.43, "CCSD(T)": 10.55}, {"member": "e⁻ + SiCl(OH)2 → SiCl(OH)⁺ + OH + 2 e⁻ (X = OH, hydroxo)", "ωB97M-V": 12.7, "PBE0-D3(BJ)": 12.74, "r²SCAN-D4": 12.77, "B2GP-PLYP-D3(BJ)": 12.76, "CCSD(T)": 12.87}, {"member": "e⁻ + SiCl(OMe)2 → SiCl(OMe)⁺ + OCH3 + 2 e⁻ (X = OMe, methoxo)", "ωB97M-V": 11.81, "PBE0-D3(BJ)": 11.8, "r²SCAN-D4": 11.78, "B2GP-PLYP-D3(BJ)": 11.92, "CCSD(T)": 12.04}], "agreement": {"margin": 0.05, "all methods": {"on_each_member's_sign": {"agree": 10, "disagree": 0}, "on_each_pair's_order": {"agree": 40, "disagree": 2, "too_close_to_tell": 3}}, "PBE0-D3(BJ) against ωB97M-V": {"on_each_member's_sign": {"agree": 10, "disagree": 0}, "on_each_pair's_order": {"agree": 40, "disagree": 1, "too_close_to_tell": 4}, "mean_difference": 0.078, "mean_absolute_difference_as_percent_of_the_mean_size": 0.7, "mean_absolute_difference_in_changes_between_members_as_percent_of_their_mean_size": 6.8}, "r²SCAN-D4 against ωB97M-V": {"on_each_member's_sign": {"agree": 10, "disagree": 0}, "on_each_pair's_order": {"agree": 40, "disagree": 1, "too_close_to_tell": 4}, "mean_difference": 0.042, "mean_absolute_difference_as_percent_of_the_mean_size": 1.0, "mean_absolute_difference_in_changes_between_members_as_percent_of_their_mean_size": 11.6}, "B2GP-PLYP-D3(BJ) against ωB97M-V": {"on_each_member's_sign": {"agree": 10, "disagree": 0}, "on_each_pair's_order": {"agree": 40, "disagree": 0, "too_close_to_tell": 5}, "mean_difference": 0.052, "mean_absolute_difference_as_percent_of_the_mean_size": 0.5, "mean_absolute_difference_in_changes_between_members_as_percent_of_their_mean_size": 3.8}, "CCSD(T) against ωB97M-V": {"on_each_member's_sign": {"agree": 10, "disagree": 0}, "on_each_pair's_order": {"agree": 42, "disagree": 0, "too_close_to_tell": 3}, "mean_difference": 0.145, "mean_absolute_difference_as_percent_of_the_mean_size": 1.3, "mean_absolute_difference_in_changes_between_members_as_percent_of_their_mean_size": 4.4}}}, {"quantity": "the threshold at 0 K of dissociative attachment, with the electron on what remains, in eV", "methods_and_checks": ["A threshold is the least energy that an electron has to bring for the parts at rest, with no barrier or resonance calculated, and a negative one means that the step gives out energy. Single points in PySCF, in a triple-zeta basis with diffuse functions (quadruple zeta for CCSD(T)), on ωB97X-D3(BJ) structures, with a shared spin–orbit shift and, unless the value is vertical, zero-point energy. A member may never have been made. Each ion has the lowest form that any start reached. Other isomers weren't searched for, and may lie lower. Thresholds of attachment aren't checked against measurements."], "members": [{"member": "e⁻ + SiH2Cl → SiHCl⁻ + H (X = H)", "ωB97M-V": 1.32, "PBE0-D3(BJ)": 1.3, "r²SCAN-D4": 1.38, "B2GP-PLYP-D3(BJ)": 1.39, "CCSD(T)": 1.36}, {"member": "e⁻ + SiMe2Cl → SiMeCl⁻ + CH3 (X = Me)", "ωB97M-V": 1.56, "PBE0-D3(BJ)": 1.6, "r²SCAN-D4": 1.49, "B2GP-PLYP-D3(BJ)": 1.59, "CCSD(T)": 1.53}, {"member": "e⁻ + SiEt2Cl → SiEtCl⁻ + C2H5 (X = Et)", "ωB97M-V": 1.32, "PBE0-D3(BJ)": 1.35, "r²SCAN-D4": 1.22, "B2GP-PLYP-D3(BJ)": 1.37, "CCSD(T)": 1.33}, {"member": "e⁻ + SiF2Cl → SiFCl⁻ + F (X = F)", "ωB97M-V": 3.73, "PBE0-D3(BJ)": 3.69, "r²SCAN-D4": 3.91, "B2GP-PLYP-D3(BJ)": 3.85, "CCSD(T)": 3.85}, {"member": "e⁻ + SiClBr2 → SiClBr⁻ + Br (X = Br)", "ωB97M-V": 0.75, "PBE0-D3(BJ)": 0.92, "r²SCAN-D4": 1.01, "B2GP-PLYP-D3(BJ)": 0.88, "CCSD(T)": 0.77}, {"member": "e⁻ + SiClI2 → SiClI⁻ + I (X = I)", "ωB97M-V": -0.14, "PBE0-D3(BJ)": 0.09, "r²SCAN-D4": 0.11, "B2GP-PLYP-D3(BJ)": 0.06, "CCSD(T)": -0.12}, {"member": "e⁻ + SiCl(NH2)2 → SiCl(NH2)⁻ + NH2 (X = NH2, amido)", "ωB97M-V": 2.29, "PBE0-D3(BJ)": 2.3, "r²SCAN-D4": 2.3, "B2GP-PLYP-D3(BJ)": 2.37, "CCSD(T)": 2.31}, {"member": "e⁻ + SiCl(NMe2)2 → SiCl(NMe2)⁻ + NMe2 (X = NMe2, dimethylamido)", "ωB97M-V": 1.66, "PBE0-D3(BJ)": 1.65, "r²SCAN-D4": 1.6, "B2GP-PLYP-D3(BJ)": 1.78, "CCSD(T)": 1.75}, {"member": "e⁻ + SiCl(OH)2 → SiCl(OH)⁻ + OH (X = OH, hydroxo)", "ωB97M-V": 2.93, "PBE0-D3(BJ)": 2.93, "r²SCAN-D4": 3.05, "B2GP-PLYP-D3(BJ)": 3.05, "CCSD(T)": 3.02}, {"member": "e⁻ + SiCl(OMe)2 → SiCl(OMe)⁻ + OCH3 (X = OMe, methoxo)", "ωB97M-V": 2.33, "PBE0-D3(BJ)": 2.27, "r²SCAN-D4": 2.34, "B2GP-PLYP-D3(BJ)": 2.52, "CCSD(T)": 2.48}], "agreement": {"margin": 0.05, "all methods": {"on_each_member's_sign": {"agree": 9, "disagree": 1}, "on_each_pair's_order": {"agree": 42, "disagree": 0, "too_close_to_tell": 3}}, "PBE0-D3(BJ) against ωB97M-V": {"on_each_member's_sign": {"agree": 9, "disagree": 1}, "on_each_pair's_order": {"agree": 42, "disagree": 0, "too_close_to_tell": 3}, "mean_difference": 0.035, "mean_absolute_difference_as_percent_of_the_mean_size": 3.4, "mean_absolute_difference_in_changes_between_members_as_percent_of_their_mean_size": 7.8}, "r²SCAN-D4 against ωB97M-V": {"on_each_member's_sign": {"agree": 9, "disagree": 1}, "on_each_pair's_order": {"agree": 43, "disagree": 0, "too_close_to_tell": 2}, "mean_difference": 0.066, "mean_absolute_difference_as_percent_of_the_mean_size": 6.2, "mean_absolute_difference_in_changes_between_members_as_percent_of_their_mean_size": 12.1}, "B2GP-PLYP-D3(BJ) against ωB97M-V": {"on_each_member's_sign": {"agree": 9, "disagree": 1}, "on_each_pair's_order": {"agree": 43, "disagree": 0, "too_close_to_tell": 2}, "mean_difference": 0.111, "mean_absolute_difference_as_percent_of_the_mean_size": 6.2, "mean_absolute_difference_in_changes_between_members_as_percent_of_their_mean_size": 5.0}, "CCSD(T) against ωB97M-V": {"on_each_member's_sign": {"agree": 10, "disagree": 0}, "on_each_pair's_order": {"agree": 43, "disagree": 0, "too_close_to_tell": 2}, "mean_difference": 0.053, "mean_absolute_difference_as_percent_of_the_mean_size": 3.3, "mean_absolute_difference_in_changes_between_members_as_percent_of_their_mean_size": 5.1}}}]}